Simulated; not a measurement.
{"formula": "TiNb7", "space_group": "I4/mmm", "property": "optical response and colour of a metal", "method": {"name": "r²SCAN", "program": "dft", "known_error": "In our tests on 21 metals, its reflectance near 633 nm missed the measured one by 4 percentage points in the median, but by 19 to 28 in copper, TiN and AuAl₂, and in an earlier test by 38 in VN."}, "notes": ["The spectrum is that of independent particles, without local fields or spin–orbit coupling. The free electrons' damping isn't calculated, but taken as 0.1 eV. The transitions between bands are smeared by 0.1 eV, and their lifetimes, which would smooth peaks and dips, are left out.", "A reflectance is a flat surface's at normal incidence, and the colour is that of its mirror reflection in daylight. They and ε are means over polarisations. The film is free-standing and has that mean ε, and the sunlight is AM1.5G. The sphere is far smaller than the wavelength, and a value for a range is a mean over photon energy. The dip is the lowest clear local minimum from 390 to 750 nm, and its place is only rough.", "The lowest plasmon is taken as the first energy at which ε₁ rises through zero with an ε₂ under 2, or under 5 if that zero is sharp. The strongest peak of energy loss can lie far higher. Over 8 eV ε₁ often grazes zero, so the plasmon can be many eV wide, and another zero could have counted. Its energy hasn't been tested against measurement."], "structure": {"cell": {"a": 4.671, "c": 13.131}, "sites": [["Ti", "2a", 0, 0, 0], ["Nb", "2b", 0, 0, 0.5], ["Nb", "4e", 0, 0, 0.2472], ["Nb", "8g", 0, 0.5, 0.1259]], "relaxed_in": "r²SCAN", "starting_structure": "a calculated one from the Alexandria database"}, "values": {"unscreened_plasma_energy_of_free_electrons_eV": 6.5, "least_unscreened_plasma_energy_over_polarisations_eV": 5.92, "polarisation_of_plasmon_and_onset": "across c", "lowest_plasmon_eV": 10.51, "interband_onset_eV": null, "reflectance_percent": {"450 nm": 55, "550 nm": 52, "633 nm": 54, "650 nm": 56}, "permittivity_at_633_nm": {"ε1": -3.3, "ε2": 15}, "dip_in_reflectance": {"wavelength_nm": 580, "reflectance_percent": 51}, "interband_ε2": {"0.5 eV": 118, "0.75 eV": 33, "1 eV": 20, "1.25 eV": 17, "1.5 eV": 15, "2 eV": 15, "3 eV": 18, "5 eV": 17}, "plasmonic_quality_−ε1/ε2_at_633_nm": 0.22, "colour_CIELAB": {"L*": 77, "a*": 2, "b*": -3, "C*": 3}, "sunlight_absorbed_by_an_opaque_piece_percent": 30, "daylight_through_a_10_nm_film_percent": 25, "width_of_hyperbolic_range_eV": 0.0, "absorption_of_a_small_sphere_in_water_um2_per_um3": {"400 to 700 nm": 14, "700 to 1350 nm": 3.9}, "mean_interband_ε2_from_800_to_2500_nm": 30}, "ground_state": {"method": "r²SCAN", "program": "dft", "energy_above_hull_meV_per_atom": 21, "magnetic_order": "none"}, "notes_on_the_results": {"notes": ["The free electrons' plasma energy is 6.50 eV (6.8 across c and 5.9 along c). The plasmon is given for light polarised across c, where the crystal conducts best. That polarisation's ε₁ first rises through zero at 2.10 eV, but with an ε₂ of 17 that is too damped to count as a plasmon. The lowest zero that is sharp, or has little loss, is the plasmon at 10.51 eV.", "Up to 8 eV, the mean ε₂ of the transitions between bands has local peaks of 20 at 2.6 eV and 26 at 4.6 eV. For light polarised across c, the ε₂ of the transitions between bands is already over 1 at 0.3 eV, the lowest energy that is looked at, so no onset is given. A clear window, in which it stays under 1 just above the plasmon, is looked for only where the plasmon lies under 5 eV.", "At 633 nm, depending on the polarisation, it reflects 53% across c and 56% along c, a contrast of 3 points.", "Between 0.5 and 5 eV, a small sphere of it in water absorbs with its most prominent peak at 3.60 eV, where its cross-section for each volume is 25 μm² per μm³ and ε is 0.53 + 14i for the polarisation that absorbs most. The sphere's plasmon needs ε₁ near −3.5 and a small ε₂.", "From 2.11 eV to 2.65 eV, ε₁ is negative for one polarisation and positive for another, and that is the widest of several such stretches. But to count as hyperbolic it has to be larger in size than ε₂ in both, and no such range is 0.05 eV wide. Within that stretch it comes nearest at 2.19 eV, where ε is 0.91 + 18i across c and −0.89 + 17i along c."]}, "run_times": {"this_property": ["r²SCAN single point with independent-particle optics (8 atoms, 400 k-points, 83 empty bands): 7.8 min on 4 vCPUs (AMD EPYC)."]}}